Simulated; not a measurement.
{"formula": "Li2IrF6", "space_group": "P4_2/mnm", "property": "electric field gradients and quadrupole couplings", "method": {"name": "r²SCAN", "program": "dft", "known_error": "These runs use the DFT code's usual PAW data, as the ground state did."}, "notes": ["The gradients are for atoms at rest. Vzz is the tensor's principal value of largest size. A coupling is the size of eQVzz/h, for the isotope's tabulated quadrupole moment Q (Stone, IAEA, INDC(NDS)-0833, 2021). A site's number counts its element's sites in the structure's order.", "Spin–orbit coupling is left out, which can move the gradients at and beside Ir. In our tests it moved some heavy elements' by next to nothing, and Bi's in Bi₂Se₃ by over half.", "The gradients are those of the magnetic state, whose order, uneven filling of the orbitals or slight distortion can give a site a gradient or an asymmetry that the structure's symmetry forbids. Where it makes a site's atoms differ, the largest is given. An NQR line leaves out the hyperfine field of that order, which would split it.", "The gradient at Ir depends on how its open d shell is filled, which spin–orbit coupling, left out here, can change. In our tests on four salts of Fe with nearly degenerate d orbitals, the splittings were mostly 1.6 to 3 times too large.", "The remaining notes are on the crystal's structure and ground state.", "The magnetic orders were compared without spin–orbit coupling, which is strong on Ir, and can change which is lowest.", "r²SCAN can choose the wrong magnetic order, or give one to a crystal that really has none."], "caution": "The crystal's structure or ground state is in some doubt; see the notes after the results.", "values": {"sites": {"Li": {"Vzz_1e21_V_per_m2": -0.041, "asymmetry": 0.25, "isotope": "7Li", "quadrupole_coupling_size_MHz": 0.04, "highest_NQR_line_MHz": 0.02}, "Ir": {"Vzz_1e21_V_per_m2": -42.5, "asymmetry": 0.14, "Vzz_axis": "along c", "isotope": "191Ir", "quadrupole_coupling_size_MHz": 839, "highest_NQR_line_MHz": 421}, "F1": {"Vzz_1e21_V_per_m2": 15.9, "asymmetry": 0.26}, "F2": {"Vzz_1e21_V_per_m2": 17.1, "asymmetry": 0.06}}}, "structure": {"cell": {"a": 4.616, "c": 9.155}, "sites": [["Li", "4e", 0, 0, 0.3335], ["Ir", "2a", 0, 0, 0], ["F", "4f", 0.2951, 0.2951, 0], ["F", "8j", 0.3044, 0.3044, 0.338]], "relaxed_in": "r²SCAN", "starting_structure": "a calculated one from the Alexandria database"}, "ground_state": {"method": "r²SCAN", "program": "dft", "energy_above_hull_meV_per_atom": 0, "magnetic_order": "ferromagnetic", "kind_of_order_is_decided_in_this_method": false}, "notes_on_the_results": {"notes": ["By Löwdin's projections in the DFT code, Ir's d orbitals hold 6.70 electrons, and dxy + dx²−y² − (dxz + dyz)/2 − dz² is −0.43, with z along the axis of Vzz. These counts move charge from anions to cations, so they compare only between sites with like neighbours, and to about 0.03 electron. A positive imbalance makes Vzz more positive, but uneven p orbitals, which aren't counted, often outweigh it.", "The gradient at Ir is less sure than the known error says.", "The remaining notes are on the crystal's structure and ground state.", "The magnetic order is undecided, since the lowest states are too close to rank with confidence.", "Without a U, the gap in r²SCAN of a compound with moments on an open d shell can be several times too narrow.", "We don't give the band gap with spin–orbit coupling, which is in doubt."]}, "run_times": {"this_property": ["r²SCAN single point with electric field gradients (18 atoms, 192 k-points, spin-polarised): 66 s on 4 vCPUs (Intel Xeon).", "r²SCAN single point (18 atoms, 192 k-points, spin-polarised): 67 s on 4 vCPUs (Intel Xeon).", "Together these used 8.9 vCPU-minutes."]}}